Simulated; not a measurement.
{"step": "ScBr3* + H* → ScBr2* + HBr*", "covered_by": "H*, 12 in the cell, or 10.3 a nm²", "face": "Al₃Sc(111)", "about": "Part of a network of reactions for the thermal atomic layer deposition of Al3Sc on itself. The slab was cut from the crystal at rev-vdW-DF2's lattice (a = 4.094 Å), and is 7.3 Å thick, with its lowest 50% of atoms held and Al and Sc outermost. In rev-vdW-DF2 it had the lowest surface energy of 9 endings of 5 low-index faces that aren't polar, each in its smallest cell, at chemical potentials midway between those of the film's equilibria with its two neighbouring solids. In rev-vdW-DF2's tests of this slab with Cl, CO and an adatom, a finer k-mesh than the energies' moved an energy of adsorption by up to 0.03 eV (2.3%), a wider cell (where the site was the same) by 0.04 eV (2.8%), and more held layers by 0.11 eV (7.6%), where the percentages are of those energies' mean size.", "method": "Plane-wave PAW DFT in our DFT code. rev-vdW-DF2 made the structures and vibrations, from starts that learned potentials proposed, and r²SCAN+rVV10, optB88-vdW and RPBE are single points on those structures. optB88-vdW is close kin to rev-vdW-DF2, so their agreement shows little. RPBE has no dispersion, so it binds large fragments too weakly, to the slab and to each other. A star marks what is adsorbed. Energies are electronic, with no zero-point energy unless they say so. PET-MAD ran with D3 dispersion. The slab is Al48Sc16, with its lowest 32 atoms held, in a cell of 1.16 nm² by 25 Å, with a dipole correction. Its k-mesh is 2×2 shifted for structures and 3×3 shifted for energies, which are extrapolated from a Gaussian smearing of 0.2 eV. Each energy had a search for lower electronic states. rev-vdW-DF2's also tested for a magnet, and the other methods have spin only where it found one. In a bond or a structure the slab's atoms are marked (s) and the layer's (l), and z is from the slab's highest atom under the layer alone. Atoms count as bonded within 1.22 times the sum of their covalent radii plus 0.1 Å, and hollows of different stacking aren't told apart. Wavenumbers are with the slab held still, so by the reduced mass the stretch of a bond to one of its atoms is too low, by up to about half where that atom is much the lighter. The layer is held still too, so the stretch of a heavy atom's bond to one of its light atoms can be several times too low. The layer's copies are spectators, and whatever the equation names is added to them. Every structure has that same count, which stay whole on the slab but are arranged anew, and its energy is taken against the layer alone, as its own search arranged it, which needn't be the lowest way. What is added can squeeze the spectators into the rest of a small cell, which can cost more than on a wide face at this coverage. Only a metal atom that is added, bare or in a complex, may bond to spectators, and not if one of its ligands is their like. Any other bond to one counts as another species, and so as another step. Whether such a layer would form, or last at a process's temperature, isn't tested here. Each reactant and product is at its lowest found, in a cell of its own with the whole layer. But ScBr3* was sought by landing the free molecule, so a lower form may lie behind a barrier. A path may pass through such a form, and the values still count from the given one.", "the_layer_alone_in_rev-vdW-DF2": {"copies_by_their_bonds": {"H to 2 Al and 1 Sc": 12}}, "search": "The learned potential PET-MAD began 18 scans and 40 guesses with the bonds half made, tried tops in 32 further arrangements of the spectators, and refined the lowest. DFT tried 2 of its lowest paths, and a lower one may exist. Moves between sites, of the spectators too, are taken to be faster than the step.", "known_errors": ["Against 15 barriers of small molecules on Ru, Rh, Ir and NiAl, derived from measurements (three are those of functionals that match molecular beams, one of them RPBE), the mean absolute error was 0.41 eV (46% of the mean size) in rev-vdW-DF2, 0.50 (55%) in r²SCAN+rVV10, 0.35 (39%) in optB88-vdW and 0.16 (18%) in RPBE. On average rev-vdW-DF2 put the 7 from the gas 0.56 eV (77%) too low, the 5 splittings on the surface 0.29 eV (31%) too low and the 3 recombinations 0.28 eV (22%) too high. In rev-vdW-DF2, 29 differences between them of over 0.2 eV (0.87 on average) were 58% off, and 86% had the right sign. So rev-vdW-DF2 missed our pass mark (0.2 eV and 25%, with differences under 50% off and 85% right in sign). RPBE met it. Trends between faces are barely tested. No measured case had a halogen, a precursor or a large ligand, or was on Mo or a silicide.", "In all 26 whole reactions that were checked against tabulated enthalpies (of metal halides, carbonyls and RuO₄), all four methods put the way from the gaseous precursor to the film too far uphill, by a mean 1.6 to 1.9 eV a molecule (47% to 57% of the mean size). Their spread doesn't show this error, and how it's shared among the steps is unknown.", "That check is of clean faces. Among spectators only two values were checked, water's binding among O on Ru and CO's barrier to burning among O on Rh (with 0.44 of a layer, against the measured 0.5), and the mean absolute error was 0.18 eV (20% of the mean size) in rev-vdW-DF2, 0.33 (37%) in r²SCAN+rVV10, 0.18 (21%) in optB88-vdW and 0.27 (30%) in RPBE. These are too few for a pass.", "A lower arrangement may exist. A fragment that is no step's reactant has seldom had such a start.", "Of 161 random states and tops on covered faces, a search twice as long from another seed found one lower by over 0.1 eV for 29 (18%), by 1.12 eV at most, and only a higher one for 25. It found one for 1 of the 2 that had none.", "In 14 random cases with no spin in the narrower cells, VASP's r²SCAN+rVV10 gave the saddles' heights over their two ends within 0.008 eV of this program's on average (1.0% of their mean size), and 0.04 eV at worst."], "outcome": "On the lowest proposed path DFT couldn't converge this step's saddle, so the barrier is only an estimate, which may be too high or too low. The top is no stationary point: DFT relaxed it with its reacting coordinates held where PET-MAD's path was highest, and with springs on any other bond within the adsorbate that was about to part. ", "in_rev-vdW-DF2": {"apart": {"ScBr3*": "Sc to 3 Al; Br to 1 Sc (×3)", "H*": "H to 2 Al and 1 Sc"}, "at_the_top": {"bonds_to_the_slab_Å": {"Sc1–Al(s)": [2.74, 2.91, 2.92], "Br3–Sc(s)": [2.85], "Br4–Sc(s)": [2.87]}, "own_bonds_Å": {"Sc1–Br3": 2.57, "Sc1–Br4": 2.56, "Br2–H5": 1.46}, "bader_charge_e": 0.05, "bader_charges_e": {"Sc1": 1.48, "Br2": -0.19, "Br3": -0.66, "Br4": -0.65, "H5": 0.07}, "work_function_eV": {"the_layer_alone": 4.08, "with_it": 4.65}, "wavenumbers_cm-1": "16i 7i 39 46 51 63 91 92 111 159 188 245 271 278 2094", "to_the_nearest_spectators_Å": ["Sc1–H(l) 2.07", "H5–H(l) 2.59", "Br3–H(l) 2.82"]}}, "notes": ["On the clean face's lowest proposed path DFT found no saddle, as it only rises towards the products, so there is no top to compare."], "run_times": ["a search for a fragment's layers with the learned potential PET-MAD (91 atoms): 872 s on 16 vCPUs (AMD EPYC).", "anneals by molecular dynamics, and relaxations with a learned potential, and not DFT (76 atoms): 127 s on one shared H100.", "relaxations with a learned potential, and not DFT (76 atoms): 1 s on one shared H100.", "rev-vdW-DF2 relaxation of a slab in our DFT code, 5 runs (76 atoms): 28 to 53 s each on 16 vCPUs (AMD EPYC).", "rev-vdW-DF2 single point on a slab in our DFT code, with a search for lower electronic states, 4 runs (76 to 81 atoms): 29 to 190 s each on 16 vCPUs (AMD EPYC, Intel Xeon).", "a search for a fragment's poses with the learned potential PET-MAD (68 atoms): 714 s on 16 vCPUs (AMD EPYC).", "a search for a step's saddles with the learned potential PET-MAD, 2 runs (69 to 81 atoms): 980 to 2,510 s each on 16 vCPUs (AMD EPYC, Intel Xeon).", "a search for a fragment's poses among spectators with the learned potential PET-MAD (80 atoms): 291 s on 16 vCPUs (Intel Xeon).", "rev-vdW-DF2 search for a saddle and its ends in our DFT code, with the learned potential PET-MAD choosing the steps (81 atoms): 2,246 s on 16 vCPUs (Intel Xeon).", "r²SCAN+rVV10 single point on a slab in our DFT code, with a search for lower electronic states, 2 runs (76 to 81 atoms): 258 to 267 s each on 16 vCPUs (Intel Xeon).", "optB88-vdW single point on a slab in our DFT code, with a search for lower electronic states, 2 runs (76 to 81 atoms): 36 to 41 s each on 16 vCPUs (AMD EPYC, Intel Xeon).", "RPBE single point on a slab in our DFT code, with a search for lower electronic states, 2 runs (76 to 81 atoms): 19 to 31 s each on 16 vCPUs (AMD EPYC).", "rev-vdW-DF2 force constants of an adsorbate by finite differences in our DFT code (81 atoms): 686 s on 16 vCPUs (Intel Xeon)."]}